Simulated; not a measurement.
{"material": "amorphous Ga₆₃Zn₃₂Mg₅ oxide", "nominal_atomic_percent": {"Ga": 27.21, "Mg": 2.16, "O": 56.8, "Zn": 13.82}, "how_its_cells_were_made": "The learned potential PET-MAD-S 1.6 cooled 6 melts of about 100 atoms (starting temperature 2800 to 3100 K) at 62 to 68 K/ps, with its pressure corrected to DFT's, to 45% of their starting temperature, and then to 300 K in a few ps. VASP, in r²SCAN+rVV10 without spin, then relaxed each glass's atoms and volume at 0 K. Springs kept the hot anions from pairing. So fast a quench leaves more disorder than a real glass has, and the composition may really crystallise or unmix.", "cells": 6, "density": {"method": "The volume that VASP's r²SCAN+rVV10 gave after the learned potential's quench.", "known_error": "It was 4% from the measured density (root mean square) in 45 oxide glasses and dense films.", "g_per_cm3": 5.13}, "thermal_conductivity": {"method": "Calculated by the harmonic theory of Allen and Feldman, in r²SCAN+rVV10 without spin, by our plane-wave PAW DFT code. That relaxed each cell's atoms again at its volume, to 0.003 eV/Å, and found its force constants by perturbation theory, at 500 eV and Γ. They were interpolated to 4×4×4 wavevectors, with the long-ranged forces of the Born charges. A mode's diffusivity sums its couplings to the others by the heat flux, and we gave that sum's delta function a Gaussian's standard deviation of 1 to 1.1 meV, which is four spacings of the lower half of the modes. The modes have Bose–Einstein statistics, and the structure is frozen at every temperature. Anharmonicity, the long free paths of sound waves, any electrons' heat and a film's interfaces are left out.", "known_error": "It usually reads low, and it failed its check on films. For about 55 bulk oxide glasses at room temperature, it gave a median 0.8 of the measured value, and 0.65 to 1.1 for eight in ten. About a quarter of those were measured as diffusivities, which we multiplied by our own heat capacities. For 19 oxide and nitride films the median was 0.8 too, but that range was 0.5 to 1.6, and it predicted the changes between one laboratory's films no better than assuming none. In–Zn and In–Ga–Zn oxides read 0.45 to 0.75, and no oxide of Hf or Zr could be checked. Other temperatures are nearly unchecked, and the cold values can be much lower still, as Si₃N₄'s was at 100 K.", "numerical_tests": "In tests on three to fourteen oxide cells each, other k-points, a higher cutoff or HSE06 moved the value at 300 K by under 2%. Twice the atoms moved Al₂O₃'s by 2%, and SiO₂'s by −1 ± 8%. VASP's force constants, with our own sum, agreed within 3% in two cells.", "at_300_k_w_per_m_k": 0.822, "its_standard_error_over_the_cells": 0.007, "by_cell_at_300_k_w_per_m_k": {"1": 0.831, "2": 0.818, "3": 0.792, "4": 0.831, "5": 0.816, "6": 0.846}, "thermal_diffusivity_at_300_k_mm2_per_s": 0.319, "by_temperature_w_per_m_k": {"100 K": 0.48, "150 K": 0.623, "200 K": 0.716, "250 K": 0.779, "300 K": 0.822, "400 K": 0.877, "500 K": 0.906, "600 K": 0.924}}, "minimum_thermal_conductivity": {"method": "Cahill and Pohl's formula, for comparison, with the speeds of sound from Voigt's averages of VASP's r²SCAN+rVV10 elastic constants. For those a learned potential proposed how the ions follow a strain.", "known_error": "For about 75 oxides and nitrides, the value at 300 K was a median 1.0 times the measured one, and 0.7 to 1.6 for eight in ten. Such cells' Young's moduli average about a fifth under the measured ones, so the speeds are probably a tenth low.", "longitudinal_and_transverse_speeds_km_per_s": [5.17, 2.75], "at_300_k_w_per_m_k": 0.99, "at_high_temperature_w_per_m_k": 1.1}, "thermodynamics": {"method": "Our harmonic sums over the same r²SCAN+rVV10 modes of our DFT code, at constant volume.", "known_error": "They weren't checked against measurements. They leave out anharmonicity, expansion, the glass transition and the configurational entropy.", "heat_capacity_j_per_g_k": {"100 K": 0.22, "150 K": 0.321, "200 K": 0.399, "250 K": 0.458, "300 K": 0.502, "400 K": 0.559, "500 K": 0.591, "600 K": 0.611}, "vibrational_entropy_at_300_k_j_per_k_and_mole_of_atoms": 20.5, "zero_point_energy_mev_per_atom": 67.5}, "vibrations": {"method": "Our sums over the same harmonic r²SCAN+rVV10 modes and Allen–Feldman diffusivities of our DFT code, with the cells pooled. A participation ratio is 1 where all atoms share a mode's energy equally.", "known_error": "They weren't checked against measurements. In four cells of various glasses, VASP's wavenumbers agreed within about 5 cm⁻¹ (root mean square). So small a cell describes the lowest band poorly, and overstates a localised mode's participation ratio.", "columns": ["per cent of the modes", "their mean diffusivity in mm²/s", "per cent of the conductivity at 300 K", "their mean participation ratio at Γ", "per cent of the infrared intensity at Γ, by the Born charges of every cell"], "by_wavenumber_per_cm": {"0 to 50": [1.3, 1.031, 5.5, 0.15, 0.1], "50 to 100": [8.1, 0.507, 16.8, 0.31, 1.1], "100 to 150": [11.6, 0.443, 20.6, 0.36, 1.9], "150 to 200": [10.3, 0.402, 16.2, 0.41, 3.5], "200 to 250": [8.7, 0.345, 11.3, 0.43, 4.9], "250 to 300": [7.7, 0.274, 7.6, 0.42, 4.9], "300 to 350": [7.0, 0.225, 5.3, 0.38, 6.5], "350 to 400": [5.6, 0.177, 3.2, 0.29, 7.1], "400 to 450": [4.1, 0.135, 1.6, 0.18, 7.8], "450 to 500": [4.7, 0.158, 2.0, 0.18, 13.8], "500 to 550": [5.5, 0.17, 2.3, 0.2, 13.8], "550 to 600": [5.8, 0.183, 2.4, 0.21, 11.8], "600 to 650": [5.2, 0.18, 1.9, 0.19, 7.9], "650 to 700": [5.1, 0.172, 1.6, 0.17, 6.8], "700 to 750": [4.4, 0.147, 1.1, 0.14, 4.1], "750 to 800": [3.3, 0.088, 0.4, 0.08, 2.7], "800 to 850": [1.3, 0.033, 0.1, 0.04, 1.0], "850 to 900": [0.2, 0.005, 0.0, 0.02, 0.2], "900 to 950": [0.1, 0.008, 0.0, 0.01, 0.1]}}, "dielectric_response": {"method": "Perturbation theory in r²SCAN+rVV10 by our DFT code, on a shifted 2×2×2 mesh, with the ions' part from the harmonic modes at Γ. One soft mode can dominate that part in a cell, so these are medians over every cell.", "known_error": "These weren't themselves checked against measurements. In 356 oxide cells both constants were a median 2% above those of a method in VASP, whose static constant erred by about 25% against measured oxides. That one was 1.6 to 1.8 times too high for five of nine films with much La or Zr, and only 0.4 to 0.6 of the four highest measured constants, those of Nb₂O₅, SrTa₂O₆, LaLuO₃ and a bismuth borate.", "electronic_dielectric_constant": 3.61, "static_dielectric_constant": 11.7, "mean_born_charges_e": {"Ga": 2.86, "Mg": 2.13, "O": -1.96, "Zn": 2.1}}, "run_times": ["r²SCAN+rVV10 relaxation, perturbation theory with a field and Allen–Feldman sums in our DFT code, 6 runs (97 to 102 atoms): 504 to 759 s each on 16 vCPUs (AMD EPYC)."]}